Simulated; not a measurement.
{"formula": "Ba4InNbO8", "space_group": "Cmmm", "property": "electric field gradients and quadrupole couplings", "method": {"name": "r²SCAN", "program": "dft", "known_error": "In our tests on 74 crystals, 83 quadrupole couplings of various elements lay typically 10% from the measured ones, and within 25% four times in five, though small ones can be far off."}, "notes": ["The gradients are for atoms at rest. Vzz is the tensor's principal value of largest size. A coupling is the size of eQVzz/h, for the isotope's tabulated quadrupole moment Q (Stone, IAEA, INDC(NDS)-0833, 2021). A site's number counts its element's sites in the structure's order.", "Spin–orbit coupling is left out, which can move the gradients at and beside In. In our tests it moved some heavy elements' by next to nothing, and Bi's in Bi₂Se₃ by over half.", "The remaining notes are on the crystal's structure and ground state.", "In a wide-gap oxide of Ti, V, Nb, Ta, Mo or W, the gap in r²SCAN is typically 0 to 15% below the measured edge of absorption, by our tests."], "structure": {"cell": {"a": 5.885, "b": 13.357, "c": 5.899}, "sites": [["Ba", "4i", 0, 0.3535, 0], ["Ba", "4j", 0, 0.1455, 0.5], ["In", "2a", 0, 0, 0], ["Nb", "2c", 0.5, 0, 0.5], ["O", "4i", 0, 0.161, 0], ["O", "4j", 0, 0.3482, 0.5], ["O", "8o", 0.261, 0, 0.2637]], "relaxed_in": "r²SCAN", "starting_structure": "a guess, made by putting other elements into another crystal's structure, and relaxing or resizing it with learned potentials"}, "values": {"sites": {"Ba1": {"Vzz_1e21_V_per_m2": -7.26, "asymmetry": 0.32, "isotope": "137Ba", "quadrupole_coupling_size_MHz": 41.4, "highest_NQR_line_MHz": 21.1}, "Ba2": {"Vzz_1e21_V_per_m2": -4.05, "asymmetry": 0.45, "isotope": "137Ba", "quadrupole_coupling_size_MHz": 23.1, "highest_NQR_line_MHz": 11.9}, "In": {"Vzz_1e21_V_per_m2": -10.4, "asymmetry": 0.06, "Vzz_axis": "along b (towards a neighbouring O)", "isotope": "115In", "quadrupole_coupling_size_MHz": 195, "highest_NQR_line_MHz": 32.4}, "Nb": {"Vzz_1e21_V_per_m2": 1.16, "asymmetry": 0.62, "isotope": "93Nb", "quadrupole_coupling_size_MHz": 8.96, "highest_NQR_line_MHz": 1.45}, "O1": {"Vzz_1e21_V_per_m2": 3.21, "asymmetry": 0.12, "isotope": "17O", "quadrupole_coupling_size_MHz": 1.99, "highest_NQR_line_MHz": 0.595}, "O2": {"Vzz_1e21_V_per_m2": -0.59, "asymmetry": 0.25, "isotope": "17O", "quadrupole_coupling_size_MHz": 0.363, "highest_NQR_line_MHz": 0.107}, "O3": {"Vzz_1e21_V_per_m2": 2.4, "asymmetry": 0.19, "isotope": "17O", "quadrupole_coupling_size_MHz": 1.49, "highest_NQR_line_MHz": 0.443}}}, "ground_state": {"method": "r²SCAN", "program": "dft", "energy_above_hull_meV_per_atom": 0, "magnetic_order": "none"}, "notes_on_the_results": {"notes": ["By Löwdin's projections, In's p orbital along the axis of Vzz holds 0.44 electrons, and the two across it 0.42 each on average. These counts move charge from anions to cations, so they compare only between sites with like neighbours, and to about 0.03 electron. In our tests an imbalance of under 0.2 electron followed the gradient poorly."]}, "run_times": {"this_property": ["r²SCAN single point with electric field gradients (14 atoms, 200 k-points): 12 s on 4 vCPUs (AMD EPYC).", "r²SCAN single point (14 atoms, 200 k-points): 18 s on 4 vCPUs (AMD EPYC).", "Together these used 2.0 vCPU-minutes."]}}